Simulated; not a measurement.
{"subject": "Diffusion of Mg along the Σ3 (111)[1-10] symmetric tilt boundary of Rh (fcc)", "series": ["Solutes and the host's own atoms diffusing along the Σ3 (111)[1-10] symmetric tilt boundary of Rh (fcc), in which the moving element changes", "Diffusion of Mg along grain boundaries of Rh (fcc), in which the boundary changes", "Diffusion of Mg along the Σ3 (111)[1-10] symmetric tilt boundary of metals, in which the host changes"], "method": "Plane-wave PAW r²SCAN in our DFT code, at a cutoff of 450 eV, with no spin–orbit coupling, zero-point energy, tunnelling or entropy. The periodic cell has 144 sites and one defect, 9.3 Å from its images. Its size is fixed, as are the atoms at its second boundary, 13.2 Å away. The perfect crystal's cell has 108 sites, and meshes that are about as dense. A learned potential proposed the defect's forms and the hops between them, some of several atoms at once, within about 4.5 Å of the boundary. An optimiser of ours then relaxed on r²SCAN's forces the forms that might be lowest, and the forms and saddles of the lowest routes, aiming at 0.03 eV/Å, on 6 k-points and with a Gaussian smearing of 0.25 eV. Those runs had no spin. Hops in which atoms pass from site to site in a ring round the cell were left out. Each relaxed hop was traced from end to end, in steps that move no atom by more than about 1 Å, so a short one may have no points but its ends and its top. No frequencies were calculated. Each energy is a single point on 30 k-points, with a search for lower electronic states, extrapolated from a smearing of 0.15 eV. There the program solves a few k-points and interpolates to the rest, and the search's trials take a coarser mesh. The other methods are such single points on r²SCAN's deciding structures, on 30 k-points, scaled to their own volume of Rh: PBEsol (360 eV, lengths × 0.9943) and RPBE (360 eV, lengths × 1.0142). Lengths, charges and moments are r²SCAN's. A route is a chain of hops that carries Mg on without end, at least partly along the named direction, and its migration barrier is its highest point over that defect's lowest form. A guest and its vacancy or extra atom travel together, within about half the cell's width, so routes on which they part are left out. Each activation energy counts from the lowest state in its own cell, so where the boundary binds the mover it can have a higher one than the crystal and still carry more. An activation energy adds the cost of forming that defect from the lowest state of Mg in the same cell, with the host's atoms taken from or given to the perfect crystal.", "known_errors": "In random cases without a gap, a second search, twice as hard and on another potential, changed the easiest direction's value by 0.03 eV on average (2% of the mean value), and by over 0.1 eV in 4 of 32, and the other direction's by 0.02 eV on average (1% of the mean value), and by over 0.1 eV in 3 of 32. In tests, mostly of metals' grain boundaries, a new search in a cell of about twice the area changed the easiest direction's value by 0.15 eV on average (8% of the mean value), and by over 0.1 eV in 7 of 12, and the other direction's by 0.13 eV on average (6% of the mean value), and by over 0.1 eV in 3 of 11. One ordered boundary or interface at 0 K isn't a real one, which is more disordered and has many routes.", "lab_check": "This sort missed its lab check, of activation energies in metals. Differences between guests in one metal were off by 0.41 eV, or 148% of their measured size. Differences between metals' self-diffusion were off by 0.50 eV, or 54% of their measured size. Most guests' measurements are of the triple product, which includes segregation, and were compared with the route's top over the guest in the perfect crystal. The median of three of our higher-energy boundaries stood for a polycrystal. Each was taken in its easiest direction, though a real polycrystal needs the harder ones too.", "clean_boundary": {"method": "r²SCAN", "crystal": "fcc", "sigma": 3, "disorientation_deg": 60.0, "energy_J_m2": 0.133, "excess_volume_A": 0.0, "work_of_separation_J_m2": 4.39, "roomiest_hole_radius_A": 1.9, "roomiest_hole_radius_in_the_bulk_A": 1.9, "repeat_in_coincidence_cells": 1, "found_by": "A search of 3,485 trials on interatomic potentials, ranked by the learned PET-MAD, varied the grains' slide, the boundary's number of atoms and its repeat, at the crystal's composition. r²SCAN relaxed the lowest candidates, and this is the lowest of those that ended soundly, or the simplest that ties with it."}, "in_the_perfect_crystal": [{"defect": "Mg on a site", "searched": {"PET-MAD": {"starts": 5, "forms": 1}, "r²SCAN": {"forms": 1}}, "forms": [{"form": "A", "Mg": {"neighbours_A": {"Rh": [2.7, 2.7, 2.7, 2.7, 2.7, 2.7, 2.7, 2.7, 2.7, 2.7, 2.7, 2.7]}, "next_atom_beyond_those_A": 3.78, "Voronoi_volume_A3": 14.0, "from_the_nearest_Rh_site_A": 0.0, "Bader_charge_e": 1.62}, "over_the_lowest_form_eV": {"r²SCAN": 0.0}}], "lowest_form_over_the_lowest_state_of_Mg_here_eV": {"r²SCAN": 0.0, "PBEsol": 0.0, "RPBE": 0.0}}, {"defect": "Mg in place of Rh, with one Rh vacancy", "searched": {"PET-MAD": {"starts": 20, "forms": 7, "paths": 19}, "r²SCAN": {"forms": 6, "paths": 2, "further_tops_looked_at": 5}}, "forms": [{"form": "A", "Mg": {"neighbours_A": {"Rh": [2.69, 2.69, 2.69, 2.69, 2.71, 2.71, 2.72, 2.72, 2.72, 2.72, 2.73, 2.76]}, "next_atom_beyond_those_A": 3.75, "Voronoi_volume_A3": 14.1, "from_the_nearest_Rh_site_A": 0.04, "Bader_charge_e": 1.62}, "emptiest_Rh_site_before_it_was_emptied": {"neighbours_A": {"Rh": [2.69, 2.69, 2.69, 2.69, 2.69, 2.69, 2.69, 2.69, 2.69, 2.69, 2.69, 2.69]}, "next_atom_beyond_those_A": 3.8, "Voronoi_volume_A3": 13.7}, "nearest_atom_to_that_site_now_A": 2.61, "Mg_to_that_A": 5.33, "over_the_lowest_form_eV": {"r²SCAN": 0.0}}, {"form": "B", "Mg": {"neighbours_A": {"Rh": [2.66, 2.66, 2.66, 2.66, 2.69, 2.69, 2.76, 2.76, 2.76, 2.76, 2.82]}, "next_atom_beyond_those_A": 3.65, "Voronoi_volume_A3": 15.4, "from_the_nearest_Rh_site_A": 0.14, "Bader_charge_e": 1.61}, "emptiest_Rh_site_before_it_was_emptied": {"neighbours_A": {"Rh": [2.69, 2.69, 2.69, 2.69, 2.69, 2.69, 2.69, 2.69, 2.69, 2.69, 2.69, 2.69]}, "next_atom_beyond_those_A": 3.8, "Voronoi_volume_A3": 13.7}, "nearest_atom_to_that_site_now_A": 2.55, "Mg_to_that_A": 2.55, "over_the_lowest_form_eV": {"r²SCAN": 0.04}}, {"form": "C", "Mg": {"neighbours_A": {"Rh": [2.7, 2.7, 2.7, 2.7, 2.7, 2.7, 2.7, 2.7, 2.7, 2.7, 2.71, 2.71]}, "next_atom_beyond_those_A": 3.78, "Voronoi_volume_A3": 14.0, "from_the_nearest_Rh_site_A": 0.0, "Bader_charge_e": 1.62}, "emptiest_Rh_site_before_it_was_emptied": {"neighbours_A": {"Rh": [2.69, 2.69, 2.69, 2.69, 2.69, 2.69, 2.69, 2.69, 2.69, 2.69, 2.69, 2.69]}, "next_atom_beyond_those_A": 3.8, "Voronoi_volume_A3": 13.7}, "nearest_atom_to_that_site_now_A": 2.64, "Mg_to_that_A": 6.58, "over_the_lowest_form_eV": {"r²SCAN": 0.08}}, {"form": "D", "Mg": {"neighbours_A": {"Rh": [2.69, 2.69, 2.7, 2.7, 2.7, 2.71, 2.71, 2.71, 2.71, 2.71, 2.72, 2.72]}, "next_atom_beyond_those_A": 3.78, "Voronoi_volume_A3": 14.0, "from_the_nearest_Rh_site_A": 0.01, "Bader_charge_e": 1.61}, "emptiest_Rh_site_before_it_was_emptied": {"neighbours_A": {"Rh": [2.69, 2.69, 2.69, 2.69, 2.69, 2.69, 2.69, 2.69, 2.69, 2.69, 2.69, 2.69]}, "next_atom_beyond_those_A": 3.8, "Voronoi_volume_A3": 13.7}, "nearest_atom_to_that_site_now_A": 2.63, "Mg_to_that_A": 4.65, "over_the_lowest_form_eV": {"r²SCAN": 0.08}}], "lowest_form_over_the_lowest_state_of_Mg_here_eV": {"r²SCAN": 1.74, "PBEsol": 1.97, "RPBE": 1.64}, "main_hops": [{"hop": 1, "between_forms": ["B", "B"], "atoms_that_move_A": [["Mg", 2.4]], "Mg_at_the_top": {"neighbours_A": {"Rh": [2.46, 2.46, 2.46, 2.47]}, "next_atom_beyond_those_A": 2.95, "Voronoi_volume_A3": 17.4, "Bader_charge_e": 1.6}, "top_over_its_two_ends_eV": {"r²SCAN": [0.67, 0.67]}, "top_over_the_lowest_form_eV": {"r²SCAN": 0.71}}, {"hop": 2, "between_forms": ["B", "D"], "atoms_that_move_A": [["Rh", 2.59]], "Rh_at_the_top": {"neighbours_A": {"Rh": [2.46, 2.46, 2.47, 2.47, 2.87, 2.91, 2.93, 2.93]}, "next_atom_beyond_those_A": 3.41, "Voronoi_volume_A3": 17.2, "Bader_charge_e": 0.05}, "top_over_its_two_ends_eV": {"r²SCAN": [1.81, 1.77]}, "top_over_the_lowest_form_eV": {"r²SCAN": 1.85}}], "lowest_route_in_any_direction": {"hops_in_a_repeat": 7, "repeat_A": 2.69, "highest_hop": 2, "migration_barrier_eV": {"r²SCAN": 1.85, "PBEsol": 1.95, "RPBE": 1.68}}}, {"defect": "Mg as an interstitial, or on a site beside an interstitial Rh atom", "not_calculated": "The learned potential put this defect's forms, and any routes that it found, over 1 eV above another's."}], "at_the_boundary": [{"defect": "Mg on a site", "searched": {"PET-MAD": {"starts": 15, "forms": 3}, "r²SCAN": {"forms": 3}}, "forms": [{"form": "A", "Mg": {"height_A": 2.18, "neighbours_A": {"Rh": [2.69, 2.69, 2.69, 2.69, 2.69, 2.69, 2.7, 2.7, 2.7, 2.71, 2.71, 2.72]}, "next_atom_beyond_those_A": 3.79, "Voronoi_volume_A3": 13.9, "from_the_nearest_Rh_site_A": 0.02, "Bader_charge_e": 1.62}, "over_the_lowest_form_eV": {"r²SCAN": 0.0}}, {"form": "B", "Mg": {"height_A": 0.0, "neighbours_A": {"Rh": [2.7, 2.7, 2.7, 2.7, 2.7, 2.7, 2.7, 2.7, 2.7, 2.7, 2.7, 2.71]}, "next_atom_beyond_those_A": 3.79, "Voronoi_volume_A3": 13.9, "from_the_nearest_Rh_site_A": 0.01, "Bader_charge_e": 1.61}, "over_the_lowest_form_eV": {"r²SCAN": 0.0}}], "lowest_form_over_the_lowest_state_of_Mg_here_eV": {"r²SCAN": 0.0, "PBEsol": 0.0, "RPBE": 0.0}}, {"defect": "Mg in place of Rh, with one Rh vacancy", "searched": {"PET-MAD": {"starts": 59, "forms": 30, "paths": 81}, "r²SCAN": {"forms": 6, "paths": 3, "further_tops_looked_at": 3}}, "forms": [{"form": "A", "Mg": {"height_A": 0.0, "neighbours_A": {"Rh": [2.69, 2.69, 2.69, 2.7, 2.7, 2.7, 2.71, 2.71, 2.72, 2.75, 2.75, 2.75]}, "next_atom_beyond_those_A": 3.79, "Voronoi_volume_A3": 14.1, "from_the_nearest_Rh_site_A": 0.01, "Bader_charge_e": 1.62}, "emptiest_Rh_site_before_it_was_emptied": {"height_A": 0.0, "neighbours_A": {"Rh": [2.69, 2.69, 2.69, 2.69, 2.69, 2.69, 2.69, 2.69, 2.69, 2.69, 2.69, 2.69]}, "next_atom_beyond_those_A": 3.8, "Voronoi_volume_A3": 13.8}, "nearest_atom_to_that_site_now_A": 2.62, "Mg_to_that_A": 5.37, "over_the_lowest_form_eV": {"r²SCAN": 0.0}}, {"form": "B", "Mg": {"height_A": 2.19, "neighbours_A": {"Rh": [2.7, 2.7, 2.7, 2.71, 2.71, 2.71, 2.71, 2.71, 2.71, 2.75, 2.75, 2.75]}, "next_atom_beyond_those_A": 3.78, "Voronoi_volume_A3": 14.2, "from_the_nearest_Rh_site_A": 0.02, "Bader_charge_e": 1.62}, "emptiest_Rh_site_before_it_was_emptied": {"height_A": 2.2, "neighbours_A": {"Rh": [2.68, 2.68, 2.68, 2.69, 2.69, 2.69, 2.69, 2.69, 2.69, 2.69, 2.69, 2.69]}, "next_atom_beyond_those_A": 3.8, "Voronoi_volume_A3": 13.7}, "nearest_atom_to_that_site_now_A": 2.61, "Mg_to_that_A": 5.37, "over_the_lowest_form_eV": {"r²SCAN": 0.06}}, {"form": "C", "Mg": {"height_A": 0.0, "neighbours_A": {"Rh": [2.64, 2.66, 2.66, 2.67, 2.69, 2.69, 2.76, 2.76, 2.76, 2.77, 2.82]}, "next_atom_beyond_those_A": 3.66, "Voronoi_volume_A3": 15.4, "from_the_nearest_Rh_site_A": 0.13, "Bader_charge_e": 1.61}, "emptiest_Rh_site_before_it_was_emptied": {"height_A": 0.0, "neighbours_A": {"Rh": [2.69, 2.69, 2.69, 2.69, 2.69, 2.69, 2.69, 2.69, 2.69, 2.69, 2.69, 2.69]}, "next_atom_beyond_those_A": 3.8, "Voronoi_volume_A3": 13.8}, "nearest_atom_to_that_site_now_A": 2.56, "Mg_to_that_A": 2.56, "over_the_lowest_form_eV": {"r²SCAN": 0.11}}, {"form": "D", "Mg": {"height_A": 0.0, "neighbours_A": {"Rh": [2.69, 2.69, 2.69, 2.69, 2.7, 2.7, 2.7, 2.7, 2.72, 2.72, 2.73, 2.73]}, "next_atom_beyond_those_A": 3.79, "Voronoi_volume_A3": 14.0, "from_the_nearest_Rh_site_A": 0.01, "Bader_charge_e": 1.61}, "emptiest_Rh_site_before_it_was_emptied": {"height_A": 0.0, "neighbours_A": {"Rh": [2.69, 2.69, 2.69, 2.69, 2.69, 2.69, 2.69, 2.69, 2.69, 2.69, 2.69, 2.69]}, "next_atom_beyond_those_A": 3.8, "Voronoi_volume_A3": 13.8}, "nearest_atom_to_that_site_now_A": 2.62, "Mg_to_that_A": 4.65, "over_the_lowest_form_eV": {"r²SCAN": 0.26}}], "lowest_form_over_the_lowest_state_of_Mg_here_eV": {"r²SCAN": 1.47, "PBEsol": 1.73, "RPBE": 1.4}, "main_hops": [{"hop": 1, "between_forms": ["C", "C"], "atoms_that_move_A": [["Mg", 2.42]], "Mg_at_the_top": {"height_A": 0.0, "neighbours_A": {"Rh": [2.39, 2.49, 2.49, 2.51, 2.89, 2.89, 2.89, 2.89]}, "next_atom_beyond_those_A": 3.45, "Voronoi_volume_A3": 17.2, "Bader_charge_e": 1.6}, "top_over_its_two_ends_eV": {"r²SCAN": [0.64, 0.64]}, "top_over_the_lowest_form_eV": {"r²SCAN": 0.76}}, {"hop": 2, "between_forms": ["C", "C"], "atoms_that_move_A": [["Rh", 2.74]], "Rh_at_the_top": {"height_A": 0.0, "neighbours_A": {"Mg": [2.39], "Rh": [2.49, 2.49, 2.55, 2.83, 2.83, 2.83, 2.83]}, "next_atom_beyond_those_A": 3.4, "Voronoi_volume_A3": 17.0, "Bader_charge_e": -0.18}, "top_over_its_two_ends_eV": {"r²SCAN": [1.6, 1.6]}, "top_over_the_lowest_form_eV": {"r²SCAN": 1.71}}, {"hop": 3, "between_forms": ["D", "C"], "atoms_that_move_A": [["Rh", 2.63]], "Rh_at_the_top": {"height_A": 0.0, "neighbours_A": {"Rh": [2.38, 2.48, 2.48, 2.51, 2.84, 2.85, 2.87, 2.88]}, "next_atom_beyond_those_A": 3.31, "Voronoi_volume_A3": 17.0, "Bader_charge_e": 0.04}, "top_over_its_two_ends_eV": {"r²SCAN": [1.51, 1.65]}, "top_over_the_lowest_form_eV": {"r²SCAN": 1.77}}], "lowest_route_along_[1-10]": {"hops_in_a_repeat": 5, "repeat_A": {"[1-10]": 1.35, "[11-2]": 2.33}, "highest_hop": 3, "migration_barrier_eV": {"r²SCAN": 1.77, "PBEsol": 1.83, "RPBE": 1.6}}, "lowest_route_along_[11-2]": {"hops_in_a_repeat": 5, "repeat_A": {"[1-10]": 1.35, "[11-2]": 2.33}, "highest_hop": 3, "migration_barrier_eV": {"r²SCAN": 1.77, "PBEsol": 1.83, "RPBE": 1.6}}}, {"defect": "Mg as an interstitial, or on a site beside an interstitial Rh atom", "not_calculated": "The learned potential put this defect's forms, and any routes that it found, over 1 eV above another's."}], "result": {"in the perfect crystal": {"carried_in_r²SCAN_by": "Mg in place of Rh, with one Rh vacancy", "activation_energy_eV": {"r²SCAN": 3.59, "PBEsol": 3.92, "RPBE": 3.31}}, "along [1-10]": {"carried_in_r²SCAN_by": "Mg in place of Rh, with one Rh vacancy", "activation_energy_eV": {"r²SCAN": 3.24, "PBEsol": 3.56, "RPBE": 3.0}}, "along [11-2]": {"carried_in_r²SCAN_by": "Mg in place of Rh, with one Rh vacancy", "activation_energy_eV": {"r²SCAN": 3.24, "PBEsol": 3.56, "RPBE": 3.0}}, "segregation_energy_eV_negative_if_bound": {"r²SCAN": -0.1, "PBEsol": -0.11, "RPBE": -0.09}, "easiest_top_over_the_lowest_state_in_the_perfect_crystal_eV": {"r²SCAN": 3.14, "PBEsol": 3.44, "RPBE": 2.91}, "easiest_direction_less_the_perfect_crystal_eV": {"r²SCAN": -0.36, "PBEsol": -0.37, "RPBE": -0.31}, "agreement": "The methods agree on the sign. In r²SCAN, PBEsol and RPBE the activation energy is lower along the boundary. They span 0.06 eV, or 16% of the largest.", "with_the_segregation_energy_counted": {"about": "That difference plus the segregation energy is the change in the activation energy of the flux of Mg, while it's dilute and in equilibrium with the perfect crystal. A strongly bound one soon fills its sites, and then gains less.", "easiest_direction_less_the_perfect_crystal_eV": {"r²SCAN": -0.46, "PBEsol": -0.48, "RPBE": -0.4}, "agreement": "The methods agree on the sign. In r²SCAN, PBEsol and RPBE that flux has a lower activation energy along the boundary. They span 0.08 eV, or 17% of the largest."}, "second_code": "On the same structures and the relaxations' k-points, r²SCAN gives the easiest route a migration barrier of 1.79 eV in our DFT code and 1.79 eV in VASP, 0% apart.", "log10_rates": {"about": "The common logarithm of (kT/h) exp(−E/kT), per second, with that activation energy as E. The prefactor is assumed, and entropies and correlation are left out, so it may be off by a few powers of ten.", "at_100_C": {"easiest direction": {"r²SCAN": -30.9, "PBEsol": -35.2, "RPBE": -27.6, "spread": 7.6}, "perfect crystal": {"r²SCAN": -35.6, "PBEsol": -40.1, "RPBE": -31.8, "spread": 8.3}}, "at_400_C": {"easiest direction": {"r²SCAN": -11.1, "PBEsol": -13.5, "RPBE": -9.3, "spread": 4.2}, "perfect crystal": {"r²SCAN": -13.7, "PBEsol": -16.2, "RPBE": -11.6, "spread": 4.6}}}}, "structures": {"of": "Mg in place of Rh, with one Rh vacancy, at the boundary, relaxed in r²SCAN", "cell_A": [[8.0623, 4.6548, 0.0], [-8.0623, 4.6548, 0.0], [0.0, 0.0, 26.3366]], "boundary_at_z_A": 13.17, "symbols": "Rh Rh Rh Rh Rh Rh Rh Rh Rh Rh Rh Rh Rh Rh Rh Rh Rh Rh Rh Rh Rh Rh Rh Rh Rh Rh Rh Rh Rh Rh Rh Rh Rh Rh Rh Rh Rh Rh Rh Rh Rh Rh Rh Rh Rh Rh Rh Rh Rh Rh Rh Rh Rh Rh Rh Rh Rh Rh Rh Rh Rh Rh Rh Rh Rh Rh Rh Rh Rh Rh Rh Rh Rh Rh Rh Rh Rh Rh Rh Rh Rh Rh Rh Rh Rh Rh Rh Rh Rh Rh Rh Rh Rh Rh Rh Rh Rh Rh Rh Rh Rh Rh Rh Rh Rh Rh Rh Rh Rh Rh Rh Rh Rh Rh Rh Rh Rh Rh Rh Rh Rh Rh Rh Rh Rh Rh Rh Rh Rh Rh Rh Rh Rh Rh Rh Rh Rh Rh Rh Rh Rh Rh Mg", "lowest_form_A": [[-3.36, 5.82, 0.0], [-2.02, 3.49, 0.0], [-0.67, 5.82, 0.0], [0.67, 8.15, 0.0], [0.67, 3.49, 0.0], [2.02, 5.82, 0.0], [3.36, 8.15, 0.0], [2.02, 1.16, 0.0], [3.36, 3.49, 0.0], [4.7, 5.82, 0.0], [6.05, 3.49, 0.0], [7.39, 5.82, 0.0], [-4.7, 5.04, 2.2], [-2.02, 6.59, 4.39], [-3.36, 5.82, 6.6], [-4.7, 5.04, 8.8], [-2.01, 6.6, 10.98], [-2.01, 6.6, 15.36], [-4.71, 5.04, 17.54], [-3.36, 5.82, 19.74], [-2.02, 6.59, 21.94], [-4.7, 5.04, 24.13], [-3.36, 2.71, 2.2], [-0.68, 4.26, 4.39], [-2.02, 3.49, 6.6], [-3.37, 2.7, 8.78], [-0.67, 4.28, 10.99], [-2.0, 3.47, 13.17], [-0.67, 4.28, 15.35], [-3.37, 2.7, 17.56], [-2.02, 3.49, 19.74], [-0.67, 4.26, 21.94], [-3.36, 2.71, 24.13], [-2.02, 5.04, 2.2], [0.67, 6.59, 4.39], [-0.68, 5.81, 6.59], [-2.02, 5.04, 8.8], [0.69, 6.58, 11.01], [-0.62, 5.8, 13.17], [0.69, 6.58, 15.33], [-2.02, 5.04, 17.54], [-0.68, 5.81, 19.75], [0.67, 6.59, 21.94], [-2.02, 5.04, 24.13], [-0.67, 7.37, 2.2], [2.01, 8.92, 4.39], [0.67, 8.14, 6.59], [-0.66, 7.37, 8.78], [2.02, 8.91, 10.99], [0.68, 8.12, 13.17], [2.02, 8.91, 15.35], [-0.66, 7.37, 17.56], [0.67, 8.14, 19.74], [2.01, 8.92, 21.94], [-0.67, 7.37, 24.13], [-0.67, 2.71, 2.2], [2.01, 4.27, 4.39], [0.67, 3.49, 6.59], [-0.68, 2.71, 8.79], [2.01, 4.29, 11.01], [0.68, 3.51, 13.17], [2.01, 4.29, 15.33], [-0.68, 2.71, 17.55], [0.67, 3.49, 19.74], [2.01, 4.27, 21.94], [-0.67, 2.71, 24.13], [0.67, 5.04, 2.2], [3.36, 6.59, 4.39], [2.01, 5.82, 6.59], [0.67, 5.04, 8.79], [3.34, 6.58, 11.01], [3.34, 6.58, 15.33], [0.67, 5.04, 17.55], [2.01, 5.82, 19.74], [3.36, 6.59, 21.94], [0.67, 5.04, 24.14], [2.01, 7.37, 2.2], [4.7, 8.92, 4.39], [3.35, 8.14, 6.59], [2.02, 7.36, 8.79], [4.7, 8.9, 10.98], [3.31, 8.1, 13.17], [4.7, 8.9, 15.36], [2.02, 7.36, 17.54], [3.35, 8.14, 19.75], [4.7, 8.92, 21.94], [2.01, 7.37, 24.14], [0.67, 0.39, 2.2], [3.36, 1.94, 4.39], [2.01, 1.17, 6.6], [0.67, 0.39, 8.79], [3.34, 1.94, 10.98], [1.98, 1.15, 13.17], [3.34, 1.94, 15.36], [0.67, 0.39, 17.55], [2.01, 1.17, 19.74], [3.36, 1.94, 21.94], [0.67, 0.39, 24.13], [2.01, 2.71, 2.2], [4.7, 4.26, 4.39], [3.36, 3.49, 6.59], [2.0, 2.72, 8.78], [4.68, 4.26, 10.99], [3.33, 3.55, 13.17], [4.68, 4.26, 15.35], [2.0, 2.72, 17.56], [3.36, 3.49, 19.75], [4.7, 4.27, 21.94], [2.01, 2.71, 24.13], [3.36, 5.04, 2.2], [6.04, 6.59, 4.39], [4.7, 5.82, 6.59], [3.35, 5.04, 8.79], [6.03, 6.59, 10.98], [4.67, 5.81, 13.17], [6.03, 6.6, 15.36], [3.35, 5.04, 17.54], [4.7, 5.82, 19.74], [6.04, 6.59, 21.94], [3.36, 5.04, 24.13], [4.7, 2.71, 2.2], [7.39, 4.26, 4.39], [6.05, 3.48, 6.6], [4.7, 2.71, 8.8], [7.39, 4.26, 10.98], [6.05, 3.51, 13.17], [7.39, 4.26, 15.36], [4.7, 2.71, 17.54], [6.05, 3.49, 19.74], [7.39, 4.26, 21.94], [4.7, 2.71, 24.13], [6.04, 5.04, 2.2], [8.73, 6.59, 4.39], [7.39, 5.82, 6.59], [6.04, 5.04, 8.79], [8.74, 6.6, 10.98], [7.38, 5.82, 13.17], [8.74, 6.6, 15.36], [6.04, 5.04, 17.55], [7.39, 5.82, 19.75], [8.73, 6.59, 21.94], [6.04, 5.04, 24.13], [-3.37, 5.82, 13.17]], "top_of_the_easiest_route_A": [[-3.36, 5.82, 0.0], [-2.02, 3.49, 0.0], [-0.67, 5.82, 0.0], [0.67, 8.15, 0.0], [0.67, 3.49, 0.0], [2.02, 5.82, 0.0], [3.36, 8.15, 0.0], [2.02, 1.16, 0.0], [3.36, 3.49, 0.0], [4.7, 5.82, 0.0], [6.05, 3.49, 0.0], [7.39, 5.82, 0.0], [-4.7, 5.04, 2.2], [-2.02, 6.59, 4.39], [-3.37, 5.81, 6.6], [-4.7, 5.04, 8.79], [-1.98, 6.62, 10.98], [-1.98, 6.62, 15.35], [-4.7, 5.04, 17.55], [-3.37, 5.81, 19.73], [-2.02, 6.59, 21.95], [-4.7, 5.04, 24.14], [-3.36, 2.71, 2.2], [-0.67, 4.26, 4.39], [-2.02, 3.49, 6.59], [-3.36, 2.71, 8.78], [-0.69, 4.28, 11.01], [-2.02, 3.44, 13.17], [-0.69, 4.28, 15.33], [-3.36, 2.71, 17.56], [-2.02, 3.49, 19.75], [-0.67, 4.26, 21.94], [-3.36, 2.71, 24.13], [-2.02, 5.04, 2.2], [0.67, 6.59, 4.39], [-0.68, 5.81, 6.58], [-2.02, 5.05, 8.8], [0.72, 6.57, 10.9], [-0.16, 7.07, 13.17], [0.71, 6.57, 15.43], [-2.02, 5.05, 17.53], [-0.68, 5.81, 19.76], [0.67, 6.59, 21.95], [-2.02, 5.04, 24.14], [-0.67, 7.37, 2.2], [2.01, 8.92, 4.39], [0.67, 8.14, 6.59], [-0.66, 7.37, 8.76], [2.01, 8.92, 11.0], [2.01, 8.92, 15.34], [-0.66, 7.37, 17.58], [0.66, 8.14, 19.75], [2.01, 8.92, 21.95], [-0.67, 7.37, 24.14], [-0.67, 2.71, 2.2], [2.01, 4.26, 4.39], [0.67, 3.49, 6.59], [-0.68, 2.72, 8.79], [1.99, 4.25, 10.97], [0.63, 3.52, 13.17], [1.99, 4.25, 15.37], [-0.68, 2.72, 17.54], [0.67, 3.48, 19.74], [2.01, 4.26, 21.95], [-0.67, 2.71, 24.13], [0.67, 5.04, 2.2], [3.36, 6.59, 4.39], [2.01, 5.82, 6.58], [0.66, 5.04, 8.77], [3.35, 6.61, 10.97], [2.0, 5.8, 13.17], [3.35, 6.61, 15.36], [0.66, 5.04, 17.57], [2.01, 5.82, 19.76], [3.36, 6.59, 21.94], [0.67, 5.04, 24.14], [2.02, 7.37, 2.2], [4.7, 8.92, 4.39], [3.36, 8.14, 6.58], [2.02, 7.38, 8.77], [4.71, 8.92, 10.98], [3.28, 8.16, 13.17], [4.71, 8.92, 15.36], [2.02, 7.38, 17.57], [3.36, 8.14, 19.75], [4.7, 8.92, 21.95], [2.01, 7.37, 24.14], [0.67, 0.39, 2.2], [3.36, 1.94, 4.39], [2.01, 1.16, 6.59], [0.67, 0.38, 8.8], [3.36, 1.93, 10.98], [1.98, 1.14, 13.17], [3.36, 1.93, 15.36], [0.66, 0.38, 17.54], [2.01, 1.16, 19.75], [3.36, 1.94, 21.94], [0.67, 0.39, 24.14], [2.02, 2.71, 2.2], [4.7, 4.27, 4.39], [3.36, 3.49, 6.59], [2.0, 2.71, 8.78], [4.66, 4.27, 10.96], [3.31, 3.5, 13.17], [4.66, 4.27, 15.38], [2.0, 2.71, 17.56], [3.36, 3.49, 19.74], [4.7, 4.27, 21.94], [2.02, 2.71, 24.13], [3.36, 5.04, 2.2], [6.04, 6.59, 4.39], [4.7, 5.82, 6.6], [3.35, 5.04, 8.78], [6.04, 6.58, 10.98], [4.66, 5.86, 13.17], [6.05, 6.58, 15.36], [3.34, 5.04, 17.56], [4.7, 5.82, 19.74], [6.05, 6.59, 21.94], [3.36, 5.04, 24.13], [4.7, 2.71, 2.2], [7.39, 4.27, 4.39], [6.04, 3.49, 6.58], [4.7, 2.71, 8.8], [7.41, 4.23, 11.04], [5.84, 3.62, 13.17], [7.41, 4.23, 15.3], [4.7, 2.71, 17.54], [6.04, 3.49, 19.76], [7.39, 4.27, 21.95], [4.7, 2.71, 24.13], [6.04, 5.04, 2.2], [8.73, 6.59, 4.39], [7.39, 5.82, 6.6], [6.05, 5.03, 8.79], [8.73, 6.58, 10.99], [7.41, 5.8, 13.17], [8.73, 6.58, 15.35], [6.05, 5.03, 17.54], [7.39, 5.82, 19.74], [8.73, 6.59, 21.95], [6.04, 5.04, 24.13], [-3.23, 5.81, 13.17]]}, "run_times": ["search for forms and paths on the learned potential PET-MAD, 12 runs (107 to 144 atoms): 2 to 2,742 s each on 8 vCPUs (AMD EPYC, Intel Xeon).", "search for forms and paths on the learned potential PET-MAD, 2 runs (143 to 145 atoms): 354 to 8,154 s each on 16 vCPUs (AMD EPYC).", "force constants on the learned potential PET-MAD, from which DFT's optimiser starts, 6 runs (143 to 144 atoms): 39 to 125 s each on 8 vCPUs (AMD EPYC, Intel Xeon).", "r²SCAN relaxations of forms, paths and saddles in our DFT code, 7 runs (143 to 144 atoms): 12 to 70 s each on one H100.", "r²SCAN single point, with a search for lower electronic states, in our DFT code, 16 runs (107 to 144 atoms): 33 to 78 s each on one H100.", "PBEsol stresses of the perfect crystal, for its lattice, in our DFT code (1 atoms): 6 s on 16 vCPUs (AMD EPYC).", "PBEsol single point, with a search for lower electronic states, in our DFT code, 5 runs (143 to 144 atoms): 26 to 37 s each on one H100.", "RPBE stresses of the perfect crystal, for its lattice, in our DFT code (1 atoms): 5 s on 16 vCPUs (AMD EPYC).", "RPBE single point, with a search for lower electronic states, in our DFT code, 5 runs (143 to 144 atoms): 29 to 43 s each on one H100.", "r²SCAN single point, with a search for lower electronic states, in our DFT code, 2 runs (108 to 144 atoms): 39 to 54 s each on one H200.", "PBEsol single point, with a search for lower electronic states, in our DFT code (144 atoms): 29 s on one H200.", "RPBE single point, with a search for lower electronic states, in our DFT code (144 atoms): 31 s on one H200.", "r²SCAN relaxations of forms, paths and saddles in our DFT code, 8 runs (107 to 108 atoms): 243 to 603 s each on 8 vCPUs (AMD EPYC, AMD EPYC 9755, Intel Xeon, Intel Xeon 6975P-C).", "PBEsol single point, with a search for lower electronic states, in our DFT code, 5 runs (107 to 108 atoms): 139 to 614 s each on 8 vCPUs (AMD EPYC, AMD EPYC 9755, Intel Xeon Platinum 8488C).", "RPBE single point, with a search for lower electronic states, in our DFT code, 5 runs (107 to 108 atoms): 259 to 906 s each on 8 vCPUs (AMD EPYC, AMD EPYC 9755, Intel Xeon, Intel Xeon 6975P-C)."]}